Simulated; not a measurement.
{"formula": "Ca2AlNbO6", "space_group": "C2/m", "property": "relaxed structure and formation energy", "method": {"name": "r²SCAN", "program": "dft", "known_error": "On oxides and halides in our tests, it missed measured formation enthalpies by 0.07 eV per atom and volumes by 1% on average. Its competing phases and elements may have used any of our builds. Put on one zero, their energies agreed within 0.13 meV per atom in nine of ten, but about one magnetic run in fifty ended in another state."}, "notes": ["A learned potential took the relaxation's first steps, and DFT finished it. No distortion of lower symmetry was looked for, except any that an order of spins or orbitals brings, so the crystal may be unstable against one.", "The hull is built from a list of measured and predicted phases of these elements, in the same method. Most of those were relaxed by a learned potential and then loosely by DFT, which in a few left the potential's cell as it was.", "In our tests the cohesive energies of 22 transition metals missed by 0.4 eV per atom on average, and a compound carries its elements' errors in proportion.", "A label such as O1 counts that element's sites, in the structure's order.", "The formation energy is relative to fcc Ca, fcc Al, bcc Nb and O₂ molecules.", "In a wide-gap oxide of Ti, V, Nb, Ta, Mo or W, the gap in r²SCAN is typically 0 to 15% below the measured edge of absorption, by our tests."], "structure": {"cell": {"a": 9.301, "b": 5.403, "c": 5.41, "beta": 125.28}, "sites": [["Ca", "4i", 0.2513, 0, 0.7619], ["Al", "2a", 0, 0, 0], ["Nb", "2d", 0, 0.5, 0.5], ["O", "4i", 0.2454, 0, 0.3243], ["O", "8j", 0.0422, 0.2452, 0.7977]], "relaxed_in": "r²SCAN", "before_relaxation": {"source": "a calculated one from the Alexandria database", "space_group": "C2/m", "cell": {"a": 9.411, "b": 5.467, "c": 5.465, "beta": 125.16}, "sites": [["Ca", "4i", 0.2514, 0, 0.7633], ["Al", "2a", 0, 0, 0], ["Nb", "2d", 0, 0.5, 0.5], ["O", "4i", 0.2451, 0, 0.3273], ["O", "8j", 0.0441, 0.2443, 0.8007]]}}, "values": {"formation_energy_eV_per_atom": -3.278, "energy_above_hull_meV_per_atom": 9, "cohesive_energy_eV_per_atom": 6.4, "band_gap_eV": 3.76, "gap_is_direct": false, "least_direct_gap_eV": 3.85, "density_g_per_cm3": 4.43, "volume_Å3_per_atom": 11.1, "magnetic_order": "none", "dimensions_of_bonding": 3, "is_polar": false, "nearest_neighbours_Å": {"Al–O": 1.9, "Nb–O": 1.98, "Ca–O": 2.34}, "neighbours": {"Ca": "11 O at 2.34 to 2.97 Å [1 more O at 3.07 Å]", "Al": "6 O (4 at 1.90 and 2 at 1.91 Å) [AlO₆ octahedron]", "Nb": "6 O at 1.98 Å [NbO₆ octahedron]", "O1": "1 Al at 1.91 Å, 1 Nb at 1.98 Å (Al–O–Nb 155°) and 3 Ca (1 at 2.34 and 2 at 2.74 Å)", "O2": "1 Al at 1.90 Å, 1 Nb at 1.98 Å (Al–O–Nb 161°) and 4 Ca (2 at 2.44 to 2.45 and 2 at 2.94 to 2.97 Å)"}, "shortest_distances_of_other_pairs_Å": {"Ca–Al": 3.26, "Ca–Nb": 3.26, "Ca–Ca": 3.74, "Al–Nb": 3.8}, "lowest_mixture_of_other_formulas": [{"formula": "Ca4Nb2O9", "space_group": "P2_1/c", "share_of_atoms": 0.375, "formation_energy_eV_per_atom": -3.243, "structure_is_from": "the Materials Project"}, {"formula": "CaAl2O4", "space_group": "P2_1/m", "share_of_atoms": 0.35, "formation_energy_eV_per_atom": -3.327, "structure_is_from": "the Materials Project"}, {"formula": "Ca2Nb2O7", "space_group": "P2_1", "share_of_atoms": 0.275, "formation_energy_eV_per_atom": -3.2, "structure_is_from": "the Materials Project"}], "energy_above_that_mixture_meV_per_atom": -17}, "notes_on_the_results": {"notes": ["Through its 11 O, Ca shares faces with 4 Ca, 3 Al and 3 Nb, edges with 2 Ca, 1 Al and 1 Nb, and corners with 10 Ca. Through its 6 O, Al shares faces with 6 Ca, edges with 2 Ca, and corners with 6 Nb. Through its 6 O, Nb shares faces with 6 Ca, edges with 2 Ca, and corners with 6 Al.", "The crystal lies 9 meV per atom above another structure of this formula, one from Alexandria in space group P2_1/c. That structure has a formation energy of −3.287 eV per atom and 11.1 Å³ per atom, and is listed with 20 atoms in its primitive cell. On its own mesh of k-points, that structure's gap is 4.0 eV in r²SCAN.", "No moments survive from a start with parallel spins.", "The band gap is indirect, from the zone-boundary point k = (1, 0, 0) to Γ. The least direct gap lies at a point near k = (0.34, 0, −0.01). Here k is in the reciprocal axes of the conventional cell."]}, "run_times": {"relaxation_and_ground_state": ["The learned potential PET-MAD, first guess at the structure, which DFT may not use (10 atoms): 10 s on 4 vCPUs (AMD EPYC).", "r²SCAN single point, 2 runs (10 atoms): 8 s (72 k-points, spin-polarised) and 12 s (7×7×7 k-mesh) on 4 vCPUs (AMD EPYC).", "r²SCAN relaxation (10 atoms, 72 k-points, 4 steps): 9 s on 4 vCPUs (AMD EPYC).", "r²SCAN single point with band energies, 3 runs (10 atoms, 72 k-points): from 7 s (bands at 21 k-points) to 14 s (bands at 151 k-points) on 4 vCPUs (AMD EPYC), summing to 28 s.", "Together these used 4.5 vCPU-minutes."]}}